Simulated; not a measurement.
{"material": "amorphous SiO₂/largely crystalline HfO₂ with an oxide layer of 50% La and 50% Na, at 10.9×10¹⁴ cations/cm²", "family": "thinner and thicker dipole layers between amorphous silica and largely crystalline hafnia", "design": {"dopant": "Na", "codopant": "La", "share": 50, "cations": 12}, "added_cations_1e14_per_cm2": {"La": 5.44, "Na": 5.44}, "method": "Learned potentials made this structure. NEP89 quenched the two films, and PET-MAD relaxed them, and then, with every mass set to 25 u, melted the middle of the stack at 5000 K, held it at 3200 K for 4.5 ps, cooled it to 1400 K in 9 ps and then to 100 K, and relaxed it. r²SCAN at 500 eV (PAW, Γ point, dipole correction) then relaxed it for up to 12 steps, towards 0.12 eV/Å. Atoms tagged 0 stayed where the potentials put them, and those tagged 2 moved as one body. The undoped stacks' and crystalline oxides' values were calculated beforehand in the DFT code, with the same PAW files. A threshold shift is the vacuum step of a blank, which is the same stack with a layer of HfO₂, less this stack's. The blank's layer has as many cations as this one. What HSE06 adds to the blank is taken from a blank with eight. No cell was tested for whether bonds still join the silica to the hafnia.", "check_against_measurements": "At this dose the method failed its check. With La, Al and Y, mean shifts from the blank were 0.37 V off, where predicting no shift gives 0.29, though the three came out in the measured order. From the stack with no layer, which wasn't the check's zero, they were 0.20 V off. The measured values were interpolated or scaled from other doses, and the other elements and quantities are unchecked at this one. Measured with La alone, in other stacks: −55 mV for each 10¹⁴/cm² (Suarez-Segovia et al., IEEE Electron Device Letters), and −0.35 V from a cap of unknown dose (Sato et al., VLSI Symposium 2008). No measured shift was compared for Na.", "limits": "There is no silicon channel, gate metal or fixed charge, and the layer was put at the interface by hand. The potentials have no explicit long-range electrostatics. PET-MAD's energies favour large dipoles more than r²SCAN's do, so it probably exaggerates differences between layers. The slab's free faces can set its gap. The melt's height is fixed by an assumed volume for each oxide, which the added thickness mostly repeats.", "note": "This is one small glass. Its step scatters from glass to glass by 0.6 to 1.2 V, depending on the layer, so only the mean of many is a prediction. A state's shares are as the DFT code divides it among the atoms, and another division would give other shares.", "zero_of_the_shifts": "The blank only adds HfO₂ to HfO₂, which should shift nothing, yet its vacuum step lies 0.41 ± 0.05 V from that of the stack with no layer, for an unknown cause. So the zero of these shifts is unsure by about that much, and those from the blank were mostly more negative than the measured ones.", "threshold_shift_of_all_cells_V": {"mean": -1.613, "standard_error": 0.081, "cells": 126, "mean_from_the_stack_with_no_layer": -1.198}, "r2SCAN": {"vacuum_step_hafnia_less_silica_eV": -1.721, "slab_gap_eV": 3.748, "highest_filled_state_shares": {"Si": 0.01, "O": 0.94, "Hf": 0.03, "La": 0.02, "Na": 0.0}, "lowest_empty_state_shares": {"Si": 0.0, "O": 0.39, "Hf": 0.6, "La": 0.0, "Na": 0.0}, "threshold_shift_V": 0.675, "largest_force_left_eV_per_angstrom": 0.382, "dopants": {"La": {"effective_coordination_number": 4.28, "oxygen_bond_angstrom": 2.356, "share_of_its_oxygens_on_Si": 0.59, "share_of_its_oxygens_on_Hf": 0.41}, "Na": {"effective_coordination_number": 4.59, "oxygen_bond_angstrom": 2.361, "share_of_its_oxygens_on_Si": 0.63, "share_of_its_oxygens_on_Hf": 0.48}}, "Si_O_Si_bridges": 42, "oxygens_on_one_Si": 14, "O_O_bonds": 0}, "structure_from_the_learned_potentials": {"cell_angstrom": [10.5, 10.5, 30.0], "elements": "Si O O Si Si Si Si O O Si Si O Si O O O O O O Si O O Si O O O O Si O Si O Si O O O O O O Si O O O Si O Si O Si Si O Si O Si Si O O Si O O O O O O O Si O Si O O O O O O O O O Hf Hf Hf O O O Hf O Hf O Hf O Hf Hf Hf O O O Hf O O Hf Hf O O Hf Hf O O O Hf O O Hf O O Hf O O O O O Hf Hf O O Hf O O Hf O O Hf Hf O O O O O O O O O O O Hf O O O O O La O Na La O Na O La O O La La Na Na O Na O O O La O Na", "tags": "000110000011010101110110011001011111011101001111100011011110010010101010121212222212222122112112112121211122111211212122112212222111211211211122111111111111111111111111", "positions_angstrom": [[0.76, 0.581, 5.865], [4.452, 4.374, 8.031], [8.65, 3.185, 6.754], [3.004, 3.086, 11.723], [9.667, 4.651, 10.535], [4.683, 7.5, 6.564], [5.706, 1.906, 5.958], [0.191, 9.733, 6.572], [2.17, 0.05, 5.213], [8.631, 1.666, 6.165], [5.475, 7.618, 12.502], [3.872, 6.004, 9.958], [9.533, 9.768, 7.714], [10.115, 0.672, 11.392], [4.379, 6.017, 5.952], [10.056, 3.33, 11.366], [1.183, 1.844, 6.79], [10.379, 9.997, 9.045], [8.285, 5.181, 11.205], [5.464, 2.993, 13.366], [5.341, 3.475, 5.693], [5.805, 9.914, 8.931], [7.306, 5.1, 12.528], [3.704, 10.429, 7.468], [3.813, 7.754, 7.92], [2.344, 9.565, 12.192], [0.209, 5.881, 10.595], [9.352, 4.511, 7.358], [2.787, 3.875, 6.054], [0.243, 2.045, 12.073], [4.206, 8.718, 5.574], [6.05, 3.415, 17.956], [10.191, 8.478, 11.146], [3.89, 7.353, 12.733], [2.346, 3.22, 15.406], [7.933, 9.699, 10.438], [7.197, 1.58, 5.415], [5.711, 8.629, 11.242], [3.16, 4.52, 9.085], [6.026, 8.224, 13.882], [8.646, 0.603, 7.408], [3.671, 3.64, 10.379], [1.56, 3.396, 7.002], [2.054, 3.38, 8.547], [2.97, 6.941, 9.028], [1.786, 1.967, 11.465], [0.772, 7.304, 11.01], [2.532, 8.221, 13.004], [1.915, 7.856, 9.917], [7.62, 7.162, 7.713], [9.89, 1.242, 5.172], [4.726, 0.668, 8.498], [6.609, 8.904, 9.898], [4.195, 2.355, 12.549], [8.622, 8.436, 7.71], [9.222, 9.765, 11.433], [6.995, 7.379, 9.257], [3.894, 1.037, 9.77], [2.279, 4.263, 12.501], [9.582, 4.357, 8.954], [0.354, 4.46, 6.723], [1.374, 7.123, 12.507], [4.675, 0.869, 5.238], [4.265, 4.461, 6.407], [8.738, 9.607, 12.953], [3.661, 10.243, 5.842], [2.156, 5.733, 8.359], [8.454, 5.859, 7.129], [0.207, 2.046, 13.658], [5.608, 1.663, 7.575], [6.166, 6.207, 12.133], [6.298, 7.531, 6.826], [1.829, 3.039, 19.909], [6.528, 1.584, 24.826], [7.446, 7.386, 19.642], [5.09, 1.583, 23.3], [1.186, 1.64, 15.449], [10.345, 5.079, 23.296], [6.202, 10.332, 23.013], [8.973, 5.078, 24.764], [3.676, 6.839, 22.821], [10.34, 1.583, 23.297], [10.395, 6.804, 19.192], [5.088, 8.585, 23.306], [3.674, 10.336, 22.818], [7.675, 10.332, 24.398], [8.934, 3.323, 22.813], [3.635, 6.869, 20.789], [7.678, 6.831, 24.398], [7.679, 3.328, 24.396], [4.392, 9.993, 18.94], [4.545, 6.924, 18.944], [3.717, 8.588, 24.778], [0.762, 4.917, 19.225], [8.505, 8.259, 15.949], [8.928, 6.833, 22.813], [3.455, 10.192, 20.642], [8.654, 0.021, 20.726], [1.276, 8.584, 24.825], [7.805, 5.114, 21.103], [2.425, 6.833, 24.402], [8.459, 3.305, 20.711], [6.211, 3.332, 23.005], [1.445, 8.604, 17.539], [2.685, 0.405, 15.612], [3.629, 3.456, 20.627], [0.962, 3.331, 23.005], [6.534, 5.079, 24.826], [0.512, 1.682, 19.164], [7.881, 5.344, 13.999], [0.583, 2.012, 17.286], [2.427, 3.331, 24.399], [6.994, 3.402, 19.248], [2.268, 8.32, 20.548], [0.954, 6.833, 23.012], [4.887, 8.573, 21.117], [0.952, 10.334, 23.012], [8.966, 6.69, 20.73], [2.423, 10.334, 24.402], [8.969, 8.583, 24.768], [9.93, 0.183, 15.639], [5.95, 8.595, 19.068], [3.718, 1.584, 24.774], [3.683, 3.33, 22.817], [3.8, 5.443, 17.748], [6.203, 6.834, 23.014], [1.282, 5.08, 24.825], [10.339, 8.584, 23.298], [5.094, 5.08, 23.301], [10.381, 5.118, 21.161], [4.465, 3.541, 18.674], [1.754, 0.157, 19.743], [8.925, 10.334, 22.811], [4.764, 5.09, 21.219], [4.309, 1.573, 21.006], [6.529, 8.582, 24.828], [9.802, 3.46, 19.138], [7.27, 10.07, 19.287], [1.276, 1.586, 24.827], [10.027, 1.56, 21.072], [0.694, 8.787, 19.276], [7.476, 1.566, 21.073], [3.722, 5.082, 24.77], [8.968, 1.578, 24.771], [9.803, 10.379, 18.939], [9.812, 8.658, 21.091], [1.876, 10.47, 10.045], [6.189, 1.803, 14.151], [7.704, 3.172, 15.116], [3.405, 8.999, 16.519], [4.098, 6.535, 16.166], [5.919, 1.288, 19.456], [6.306, 2.094, 17.106], [2.778, 5.17, 14.435], [6.035, 8.699, 17.103], [6.559, 3.663, 12.305], [6.642, 6.8, 15.61], [8.086, 10.269, 16.926], [6.321, 5.496, 19.646], [6.544, 10.395, 13.051], [4.944, 4.203, 14.325], [5.826, 4.948, 10.082], [2.624, 5.366, 19.969], [1.859, 5.19, 17.524], [2.206, 8.204, 14.588], [10.198, 8.781, 14.566], [5.964, 4.872, 17.232], [4.38, 1.998, 15.69]]}, "structure_after_r2SCAN": {"cell_angstrom": [10.5, 10.5, 30.0], "elements": "Si O O Si Si Si Si O O Si Si O Si O O O O O O Si O O Si O O O O Si O Si O Si O O O O O O Si O O O Si O Si O Si Si O Si O Si Si O O Si O O O O O O O Si O Si O O O O O O O O O Hf Hf Hf O O O Hf O Hf O Hf O Hf Hf Hf O O O Hf O O Hf Hf O O Hf Hf O O O Hf O O Hf O O Hf O O O O O Hf Hf O O Hf O O Hf O O Hf Hf O O O O O O O O O O O Hf O O O O O La O Na La O Na O La O O La La Na Na O Na O O O La O Na", "tags": "000110000011010101110110011001011111011101001111100011011110010010101010121212222212222122112112112121211122111211212122112212222111211211211122111111111111111111111111", "positions_angstrom": [[0.76, 0.581, 5.865], [4.452, 4.374, 8.031], [8.65, 3.185, 6.754], [3.101, 3.193, 11.747], [9.721, 4.706, 10.526], [4.683, 7.5, 6.564], [5.706, 1.906, 5.958], [0.191, 9.733, 6.572], [2.17, 0.05, 5.213], [8.631, 1.666, 6.165], [5.606, 7.797, 12.532], [3.913, 6.038, 9.97], [9.533, 9.768, 7.714], [10.327, 0.808, 11.133], [4.379, 6.017, 5.952], [10.126, 3.417, 11.401], [1.183, 1.844, 6.79], [10.261, 9.934, 9.154], [8.346, 5.267, 11.182], [5.542, 3.11, 13.394], [5.341, 3.475, 5.693], [5.732, 9.87, 8.866], [7.397, 5.202, 12.521], [3.704, 10.429, 7.468], [3.813, 7.754, 7.92], [2.309, 9.677, 12.231], [0.292, 5.913, 10.6], [9.352, 4.511, 7.358], [2.787, 3.875, 6.054], [0.37, 2.107, 12.001], [4.206, 8.718, 5.574], [6.562, 3.635, 18.021], [10.233, 8.484, 11.18], [4.009, 7.535, 12.705], [2.238, 3.508, 15.417], [7.964, 9.76, 10.116], [7.197, 1.58, 5.415], [5.822, 8.755, 11.238], [3.17, 4.532, 9.079], [6.14, 8.452, 13.893], [8.646, 0.603, 7.408], [3.731, 3.68, 10.363], [1.56, 3.396, 7.002], [2.054, 3.38, 8.547], [2.997, 6.951, 9.045], [1.915, 2.077, 11.429], [0.847, 7.342, 11.017], [2.626, 8.33, 13.015], [1.97, 7.916, 9.92], [7.62, 7.162, 7.713], [9.89, 1.242, 5.172], [4.726, 0.668, 8.498], [6.617, 8.925, 9.819], [4.283, 2.462, 12.574], [8.622, 8.436, 7.71], [9.366, 9.908, 10.936], [6.98, 7.378, 9.244], [3.958, 1.092, 9.787], [2.392, 4.383, 12.519], [9.582, 4.357, 8.954], [0.354, 4.46, 6.723], [1.491, 7.209, 12.507], [4.675, 0.869, 5.238], [4.265, 4.461, 6.407], [8.787, 9.942, 12.494], [3.661, 10.243, 5.842], [2.16, 5.748, 8.395], [8.454, 5.859, 7.129], [0.367, 1.951, 13.58], [5.608, 1.663, 7.575], [6.296, 6.373, 12.223], [6.298, 7.531, 6.826], [2.406, 3.168, 19.866], [6.937, 1.766, 24.984], [7.873, 7.556, 19.778], [5.499, 1.765, 23.458], [1.393, 1.742, 15.457], [10.755, 5.26, 23.454], [6.612, 10.514, 23.171], [9.382, 5.259, 24.922], [4.086, 7.02, 22.979], [10.749, 1.764, 23.455], [10.871, 6.97, 19.414], [5.497, 8.766, 23.464], [4.084, 10.518, 22.976], [8.085, 10.513, 24.556], [9.344, 3.505, 22.971], [4.075, 7.011, 20.952], [8.087, 7.012, 24.556], [8.088, 3.51, 24.554], [4.841, 10.174, 19.072], [4.946, 7.039, 19.076], [4.126, 8.77, 24.936], [1.28, 5.078, 19.488], [8.847, 8.448, 15.659], [9.337, 7.015, 22.972], [3.937, 10.363, 20.788], [9.09, 0.218, 20.875], [1.685, 8.765, 24.983], [8.192, 5.295, 21.243], [2.835, 7.015, 24.561], [8.966, 3.543, 20.828], [6.62, 3.513, 23.163], [2.023, 8.771, 17.819], [2.999, 0.644, 15.546], [4.102, 3.656, 20.783], [1.371, 3.512, 23.163], [6.943, 5.261, 24.984], [0.991, 1.835, 19.299], [8.039, 5.37, 13.972], [0.978, 1.888, 17.392], [2.836, 3.512, 24.557], [7.643, 3.656, 19.198], [2.742, 8.499, 20.765], [1.364, 7.014, 23.17], [5.348, 8.738, 21.273], [1.362, 10.516, 23.17], [9.374, 6.87, 20.879], [2.832, 10.516, 24.56], [9.378, 8.765, 24.926], [10.173, 0.379, 15.568], [6.365, 8.769, 19.181], [4.128, 1.765, 24.932], [4.093, 3.511, 22.975], [4.408, 5.683, 17.709], [6.612, 7.016, 23.172], [1.691, 5.262, 24.983], [10.749, 8.765, 23.456], [5.504, 5.262, 23.459], [10.687, 5.208, 21.33], [5.046, 3.838, 18.865], [2.205, 0.328, 19.976], [9.334, 10.515, 22.969], [5.262, 5.28, 21.362], [4.783, 1.761, 21.17], [6.938, 8.764, 24.986], [10.363, 3.622, 19.272], [7.691, 10.218, 19.47], [1.685, 1.768, 24.985], [10.495, 1.737, 21.223], [1.182, 8.954, 19.514], [7.952, 1.812, 21.139], [4.131, 5.264, 24.928], [9.378, 1.759, 24.929], [10.26, 10.501, 19.122], [10.232, 8.832, 21.281], [2.004, 10.547, 10.062], [6.32, 1.95, 14.152], [7.944, 3.17, 15.068], [3.7, 9.197, 16.429], [4.478, 6.766, 16.119], [6.38, 1.494, 19.527], [6.647, 2.296, 17.169], [2.937, 5.355, 14.421], [6.525, 8.786, 17.227], [6.556, 3.824, 12.279], [7.025, 7.02, 15.537], [8.641, 10.27, 17.069], [6.755, 5.655, 19.761], [6.681, 10.61, 12.927], [5.004, 4.268, 14.404], [5.823, 4.924, 10.14], [2.848, 5.473, 20.712], [2.498, 5.382, 17.906], [2.333, 8.344, 14.598], [10.263, 9.234, 14.043], [6.443, 5.068, 17.218], [4.646, 2.254, 15.838]]}, "run_times": ["melt and quench of 2 cells with the learned potential PET-MAD, 64 runs (168 atoms): 3,001 to 10,819 s each on 4 vCPUs (AMD EPYC, Intel Xeon).", "r²SCAN relaxation, 126 runs (168 atoms): 140 to 1,086 s each on 16 vCPUs (AMD EPYC, Intel Xeon).", "HSE06 single point, 4 runs (168 atoms): 629 to 934 s each on 16 vCPUs (AMD EPYC, Intel Xeon)."]}